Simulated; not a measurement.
{"material": "amorphous Nb₀.₈Si₀.₂O₁.₇₅N₀.₄₄ on 4H-SiC", "family": "amorphous insulators on GaN and silicon carbide", "design": {"channel": "4H-SiC", "host": "Nb", "guest": "Si", "share": 0.2, "nitrogen": 0.2}, "what": "one periodic stack of amorphous Nb₀.₈Si₀.₂O₁.₇₅N₀.₄₄ and 4H-SiC(0001), with two interfaces", "formula": "Nb24C120H24N16O60Si126", "method": "Quenched from the melt with the learned potential PET-MAD, and partly relaxed in r²SCAN with the channel's inner planes held. The barriers use this stack's line-up, HSE06 edges for the channel, and dielectric-dependent PBE0 edges for the vibrating glass. The channel is two mirrored halves, whose backs are capped with hydrogen and face each other across a gap.", "check_against_measurements": {"summary": "Barriers for holes were compared with 18 photoemission values from three groups, mostly of simple oxides on GaN. A change of insulator within one group's values was 0.63 eV off, against 1.03 eV for predicting no change, but among the metal oxides alone it was hardly better than predicting no change. Barriers for electrons failed the same check (1.6 eV off, no better than no change), and oxynitrides, the interface's own dipole and the other properties are unchecked.", "properties": {"barrier for holes": {"bar": "missed, with an error in a change of 0.63 eV, where 0.5 was allowed and predicting no change gives 1.03", "least_change_taken_as_resolved": "0.65 eV"}}, "failed": {"barrier for electrons": "an error in a change of 1.63 eV, against a bar of 0.50 and 1.60 for predicting no change"}}, "known_limit": "Against 12 measured cases on GaN and SiC, ten of this method's conduction edges were within about 0.8 eV, as often high as low. MgO's was about 3 eV too low, and that of an oxide of Al and Ti 1.5 eV too high. So a change in the barrier for electrons between insulators was no better than predicting none.", "caveats": ["By our own rule, a cell is partly crystallised if its cations' strongest Bragg peak is over half a perfect crystal's. Glassy ones have 0.15 to 0.4 of it, and some lie between.", "The hybrid's gaps of these glasses can miss those of real films by about 2 eV either way. Silica's is 9.9 eV against a measured 8.9 (Afanas'ev and Stesmans, 2000), and MgO's barriers on GaN are 2.3 eV for holes and 0.1 for electrons, against a measured 1.2 and 2.8 (Supardan and colleagues, 2019)."], "quench_ps": 13.8, "partly_crystallised": false, "strongest_bragg_peak_of_the_cations": 0.266, "barriers_ev": {"electrons": -0.677, "holes": 1.564}, "r2scan_gap_at_one_k_point_ev": 1.807, "largest_force_left_ev_angstrom": 0.089, "structure_from_learned_potential": {"lattice_angstrom": [[9.228, 5.328, 0.0], [-9.228, 5.328, 0.0], [0.0, 0.0, 45.097]], "sites_fractional": [["Si", 0.9918, 0.504, 0.6092], ["Si", 0.163, 0.8376, 0.6069], ["Si", 0.0023, 0.0073, 0.6062], ["Si", 0.1601, 0.3392, 0.6128], ["Si", 0.3293, 0.6696, 0.6071], ["Si", 0.3365, 0.1674, 0.6091], ["Si", 0.4945, 0.4989, 0.606], ["Si", 0.6595, 0.8328, 0.6076], ["Si", 0.4979, 0.9988, 0.6055], ["Si", 0.6636, 0.33, 0.6068], ["Si", 0.8315, 0.6755, 0.6074], ["Si", 0.8312, 0.1668, 0.6078], ["C", 0.1619, 0.6683, 0.5945], ["C", 0.3314, 0.0013, 0.5931], ["C", 0.1709, 0.1756, 0.5956], ["C", 0.327, 0.5003, 0.595], ["C", 0.4968, 0.833, 0.5923], ["C", 0.4981, 0.3334, 0.5936], ["C", 0.6618, 0.6682, 0.5934], ["C", 0.8299, 0.9989, 0.594], ["C", 0.666, 0.1659, 0.5926], ["C", 0.8268, 0.5032, 0.5942], ["C", 0.9984, 0.8379, 0.5926], ["C", 0.9963, 0.3368, 0.5951], ["Si", 0.1656, 0.6666, 0.5522], ["Si", 0.3327, 0.0004, 0.5516], ["Si", 0.1683, 0.1694, 0.5528], ["Si", 0.3311, 0.4992, 0.5525], ["Si", 0.4997, 0.8332, 0.5512], ["Si", 0.4995, 0.333, 0.5518], ["Si", 0.6661, 0.6671, 0.5517], ["Si", 0.8324, 0.9995, 0.5519], ["Si", 0.6671, 0.1667, 0.5514], ["Si", 0.8321, 0.5004, 0.5522], ["Si", 0.9997, 0.834, 0.5514], ["Si", 0.9998, 0.3342, 0.5529], ["C", 0.1667, 0.5, 0.538], ["C", 0.3333, 0.8333, 0.538], ["C", 0.1667, 1.0, 0.538], ["C", 0.3333, 0.3333, 0.538], ["C", 0.5, 0.6667, 0.538], ["C", 0.5, 0.1667, 0.538], ["C", 0.6667, 0.5, 0.538], ["C", 0.8333, 0.8333, 0.538], ["C", 0.6667, 1.0, 0.538], ["C", 0.8333, 0.3333, 0.538], ["C", 0.0, 0.6667, 0.538], ["C", 0.0, 0.1667, 0.538], ["Si", 0.1667, 0.5, 0.496], ["Si", 0.3333, 0.8333, 0.496], ["Si", 0.1667, 1.0, 0.496], ["Si", 0.3333, 0.3333, 0.496], ["Si", 0.5, 0.6667, 0.496], ["Si", 0.5, 0.1667, 0.496], ["Si", 0.6667, 0.5, 0.496], ["Si", 0.8333, 0.8333, 0.496], ["Si", 0.6667, 1.0, 0.496], ["Si", 0.8333, 0.3333, 0.496], ["Si", 0.0, 0.6667, 0.496], ["Si", 0.0, 0.1667, 0.496], ["C", 0.1667, 0.6667, 0.482], ["C", 0.3333, 0.0, 0.482], ["C", 0.1667, 0.1667, 0.482], ["C", 0.3333, 0.5, 0.482], ["C", 0.5, 0.8333, 0.482], ["C", 0.5, 0.3333, 0.482], ["C", 0.6667, 0.6667, 0.482], ["C", 0.8333, 0.0, 0.482], ["C", 0.6667, 0.1667, 0.482], ["C", 0.8333, 0.5, 0.482], ["C", 0.0, 0.8333, 0.482], ["C", 0.0, 0.3333, 0.482], ["Si", 0.1667, 0.6667, 0.4402], ["Si", 0.3333, 0.0, 0.4402], ["Si", 0.1667, 0.1667, 0.4402], ["Si", 0.3333, 0.5, 0.4402], ["Si", 0.5, 0.8333, 0.4402], ["Si", 0.5, 0.3333, 0.4402], ["Si", 0.6667, 0.6667, 0.4402], ["Si", 0.8333, 0.0, 0.4402], ["Si", 0.6667, 0.1667, 0.4402], ["Si", 0.8333, 0.5, 0.4402], ["Si", 0.0, 0.8333, 0.4402], ["Si", 0.0, 0.3333, 0.4402], ["C", 1.0, 0.5, 0.4263], ["C", 0.1667, 0.8333, 0.4263], ["C", 0.0, 0.0, 0.4263], ["C", 0.1667, 0.3333, 0.4263], ["C", 0.3333, 0.6667, 0.4263], ["C", 0.3333, 0.1667, 0.4263], ["C", 0.5, 0.5, 0.4263], ["C", 0.6667, 0.8333, 0.4263], ["C", 0.5, 1.0, 0.4263], ["C", 0.6667, 0.3333, 0.4263], ["C", 0.8333, 0.6667, 0.4263], ["C", 0.8333, 0.1667, 0.4263], ["Si", 1.0, 0.5, 0.3843], ["Si", 0.1667, 0.8333, 0.3843], ["Si", 0.0, 0.0, 0.3843], ["Si", 0.1667, 0.3333, 0.3843], ["Si", 0.3333, 0.6667, 0.3843], ["Si", 0.3333, 0.1667, 0.3843], ["Si", 0.5, 0.5, 0.3843], ["Si", 0.6667, 0.8333, 0.3843], ["Si", 0.5, 1.0, 0.3843], ["Si", 0.6667, 0.3333, 0.3843], ["Si", 0.8333, 0.6667, 0.3843], ["Si", 0.8333, 0.1667, 0.3843], ["C", 0.1667, 0.6667, 0.3704], ["C", 0.3333, 0.0, 0.3704], ["C", 0.1667, 0.1667, 0.3704], ["C", 0.3333, 0.5, 0.3704], ["C", 0.5, 0.8333, 0.3704], ["C", 0.5, 0.3333, 0.3704], ["C", 0.6667, 0.6667, 0.3704], ["C", 0.8333, 0.0, 0.3704], ["C", 0.6667, 0.1667, 0.3704], ["C", 0.8333, 0.5, 0.3704], ["C", 0.0, 0.8333, 0.3704], ["C", 0.0, 0.3333, 0.3704], ["H", 0.1667, 0.6667, 0.3466], ["H", 0.3333, 0.0, 0.3466], ["H", 0.1667, 0.1667, 0.3466], ["H", 0.3333, 0.5, 0.3466], ["H", 0.5, 0.8333, 0.3466], ["H", 0.5, 0.3333, 0.3466], ["H", 0.6667, 0.6667, 0.3466], ["H", 0.8333, 0.0, 0.3466], ["H", 0.6667, 0.1667, 0.3466], ["H", 0.8333, 0.5, 0.3466], ["H", 0.0, 0.8333, 0.3466], ["H", 0.0, 0.3333, 0.3466], ["Si", 0.9955, 0.4964, 0.9994], ["Si", 0.1706, 0.8344, 0.9984], ["Si", 0.9959, 0.0023, 0.9974], ["Si", 0.1703, 0.337, 0.0007], ["Si", 0.3397, 0.672, 0.9971], ["Si", 0.3376, 0.1693, 0.9997], ["Si", 0.5006, 0.4987, 0.0018], ["Si", 0.6692, 0.8311, 0.0033], ["Si", 0.5055, 0.0054, 0.9996], ["Si", 0.6674, 0.3378, 0.0022], ["Si", 0.8353, 0.6627, 0.9992], ["Si", 0.8314, 0.166, 0.0007], ["C", 0.1684, 0.665, 0.0118], ["C", 0.3357, 0.0014, 0.0133], ["C", 0.1671, 0.1663, 0.0125], ["C", 0.3358, 0.5054, 0.0139], ["C", 0.5014, 0.8352, 0.0135], ["C", 0.4991, 0.3331, 0.0156], ["C", 0.6691, 0.664, 0.0145], ["C", 0.8341, 0.0013, 0.0149], ["C", 0.6692, 0.1703, 0.0148], ["C", 0.8354, 0.501, 0.0154], ["C", 0.0014, 0.8356, 0.0116], ["C", 0.0005, 0.3322, 0.0132], ["Si", 0.1672, 0.6662, 0.0548], ["Si", 0.3336, 0.0003, 0.0554], ["Si", 0.1665, 0.166, 0.0552], ["Si", 0.3336, 0.5016, 0.0558], ["Si", 0.4993, 0.8334, 0.0557], ["Si", 0.4995, 0.333, 0.0566], ["Si", 0.6675, 0.6657, 0.0562], ["Si", 0.8341, 0.0006, 0.0562], ["Si", 0.6671, 0.1671, 0.0562], ["Si", 0.834, 0.5005, 0.0563], ["Si", 0.0004, 0.8341, 0.0547], ["Si", 0.9998, 0.3332, 0.0556], ["C", 0.1667, 0.5, 0.0697], ["C", 0.3333, 0.8333, 0.0697], ["C", 0.1667, 1.0, 0.0697], ["C", 0.3333, 0.3333, 0.0697], ["C", 0.5, 0.6667, 0.0697], ["C", 0.5, 0.1667, 0.0697], ["C", 0.6667, 0.5, 0.0697], ["C", 0.8333, 0.8333, 0.0697], ["C", 0.6667, 1.0, 0.0697], ["C", 0.8333, 0.3333, 0.0697], ["C", 0.0, 0.6667, 0.0697], ["C", 0.0, 0.1667, 0.0697], ["Si", 0.1667, 0.5, 0.1117], ["Si", 0.3333, 0.8333, 0.1117], ["Si", 0.1667, 1.0, 0.1117], ["Si", 0.3333, 0.3333, 0.1117], ["Si", 0.5, 0.6667, 0.1117], ["Si", 0.5, 0.1667, 0.1117], ["Si", 0.6667, 0.5, 0.1117], ["Si", 0.8333, 0.8333, 0.1117], ["Si", 0.6667, 1.0, 0.1117], ["Si", 0.8333, 0.3333, 0.1117], ["Si", 0.0, 0.6667, 0.1117], ["Si", 0.0, 0.1667, 0.1117], ["C", 0.1667, 0.6667, 0.1256], ["C", 0.3333, 0.0, 0.1256], ["C", 0.1667, 0.1667, 0.1256], ["C", 0.3333, 0.5, 0.1256], ["C", 0.5, 0.8333, 0.1256], ["C", 0.5, 0.3333, 0.1256], ["C", 0.6667, 0.6667, 0.1256], ["C", 0.8333, 0.0, 0.1256], ["C", 0.6667, 0.1667, 0.1256], ["C", 0.8333, 0.5, 0.1256], ["C", 0.0, 0.8333, 0.1256], ["C", 0.0, 0.3333, 0.1256], ["Si", 0.1667, 0.6667, 0.1675], ["Si", 0.3333, 0.0, 0.1675], ["Si", 0.1667, 0.1667, 0.1675], ["Si", 0.3333, 0.5, 0.1675], ["Si", 0.5, 0.8333, 0.1675], ["Si", 0.5, 0.3333, 0.1675], ["Si", 0.6667, 0.6667, 0.1675], ["Si", 0.8333, 0.0, 0.1675], ["Si", 0.6667, 0.1667, 0.1675], ["Si", 0.8333, 0.5, 0.1675], ["Si", 0.0, 0.8333, 0.1675], ["Si", 0.0, 0.3333, 0.1675], ["C", 1.0, 0.5, 0.1813], ["C", 0.1667, 0.8333, 0.1813], ["C", 0.0, 0.0, 0.1813], ["C", 0.1667, 0.3333, 0.1813], ["C", 0.3333, 0.6667, 0.1813], ["C", 0.3333, 0.1667, 0.1813], ["C", 0.5, 0.5, 0.1813], ["C", 0.6667, 0.8333, 0.1813], ["C", 0.5, 1.0, 0.1813], ["C", 0.6667, 0.3333, 0.1813], ["C", 0.8333, 0.6667, 0.1813], ["C", 0.8333, 0.1667, 0.1813], ["Si", 1.0, 0.5, 0.2233], ["Si", 0.1667, 0.8333, 0.2233], ["Si", 0.0, 0.0, 0.2233], ["Si", 0.1667, 0.3333, 0.2233], ["Si", 0.3333, 0.6667, 0.2233], ["Si", 0.3333, 0.1667, 0.2233], ["Si", 0.5, 0.5, 0.2233], ["Si", 0.6667, 0.8333, 0.2233], ["Si", 0.5, 1.0, 0.2233], ["Si", 0.6667, 0.3333, 0.2233], ["Si", 0.8333, 0.6667, 0.2233], ["Si", 0.8333, 0.1667, 0.2233], ["C", 0.1667, 0.6667, 0.2373], ["C", 0.3333, 0.0, 0.2373], ["C", 0.1667, 0.1667, 0.2373], ["C", 0.3333, 0.5, 0.2373], ["C", 0.5, 0.8333, 0.2373], ["C", 0.5, 0.3333, 0.2373], ["C", 0.6667, 0.6667, 0.2373], ["C", 0.8333, 0.0, 0.2373], ["C", 0.6667, 0.1667, 0.2373], ["C", 0.8333, 0.5, 0.2373], ["C", 0.0, 0.8333, 0.2373], ["C", 0.0, 0.3333, 0.2373], ["H", 0.1667, 0.6667, 0.261], ["H", 0.3333, 0.0, 0.261], ["H", 0.1667, 0.1667, 0.261], ["H", 0.3333, 0.5, 0.261], ["H", 0.5, 0.8333, 0.261], ["H", 0.5, 0.3333, 0.261], ["H", 0.6667, 0.6667, 0.261], ["H", 0.8333, 0.0, 0.261], ["H", 0.6667, 0.1667, 0.261], ["H", 0.8333, 0.5, 0.261], ["H", 0.0, 0.8333, 0.261], ["H", 0.0, 0.3333, 0.261], ["N", 0.0073, 0.1563, 0.8335], ["O", 0.1399, 0.649, 0.8409], ["Nb", 0.9163, 0.2294, 0.7956], ["Nb", 0.6777, 0.1705, 0.7245], ["O", 0.3201, 0.733, 0.899], ["Nb", 0.3074, 0.6641, 0.8551], ["O", 0.486, 0.4866, 0.9657], ["O", 0.177, 0.2081, 0.918], ["N", 0.9802, 0.7102, 0.6994], ["O", 0.2639, 0.2041, 0.8568], ["O", 0.8979, 0.0219, 0.9065], ["O", 0.5426, 0.1491, 0.6932], ["O", 0.962, 0.0991, 0.7717], ["N", 0.963, 0.5191, 0.646], ["Si", 0.4838, 0.8369, 0.6579], ["O", 0.963, 0.4738, 0.9639], ["O", 0.625, 0.8203, 0.6449], ["N", 0.6316, 0.538, 0.7603], ["O", 0.779, 0.3874, 0.7248], ["O", 0.4518, 0.0261, 0.8032], ["Si", 0.3534, 0.7007, 0.7174], ["Nb", 0.339, 0.3758, 0.9375], ["O", 0.4631, 0.3225, 0.9144], ["Nb", 0.5317, 0.8716, 0.784], ["Nb", 0.7668, 0.9814, 0.9411], ["O", 0.2963, 0.5441, 0.701], ["N", 0.8425, 0.5945, 0.8469], ["O", 0.2701, 0.4779, 0.8494], ["Nb", 0.706, 0.6083, 0.8711], ["N", 0.6687, 0.8172, 0.7833], ["Nb", 0.518, 0.1689, 0.9381], ["N", 0.9651, 0.01, 0.9599], ["O", 0.4979, 0.5003, 0.6427], ["O", 0.583, 0.8496, 0.9192], ["O", 0.6472, 0.2918, 0.6425], ["Nb", 0.9054, 0.5116, 0.6837], ["Nb", 0.9156, 0.9532, 0.8522], ["O", 0.0271, 0.4407, 0.6968], ["O", 0.6788, 0.8257, 0.9672], ["O", 0.0792, 0.9248, 0.9168], ["Si", 0.1557, 0.4086, 0.6855], ["O", 0.1732, 0.9822, 0.6992], ["Nb", 0.8362, 0.4964, 0.9355], ["Nb", 0.7167, 0.4259, 0.7641], ["O", 0.799, 0.1343, 0.7021], ["N", 0.4343, 0.7163, 0.7514], ["Nb", 0.0119, 0.8594, 0.6702], ["O", 0.0488, 0.9198, 0.8632], ["Nb", 0.6527, 0.6091, 0.6683], ["O", 0.0961, 0.2486, 0.7021], ["O", 0.285, 0.9978, 0.7557], ["O", 0.5853, 0.0098, 0.7507], ["Nb", 0.9416, 0.5339, 0.8247], ["Nb", 0.407, 0.1507, 0.7802], ["Nb", 0.4416, 0.2651, 0.8739], ["O", 0.4334, 0.7723, 0.8257], ["Si", 0.5104, 0.1493, 0.6583], ["N", 0.6065, 0.3121, 0.8008], ["Nb", 0.9503, 0.1286, 0.6745], ["O", 0.1911, 0.3526, 0.9646], ["O", 0.8345, 0.6389, 0.9635], ["O", 0.0094, 0.8313, 0.76], ["O", 0.3703, 0.1604, 0.6451], ["O", 0.8351, 0.1509, 0.6438], ["O", 0.8995, 0.8696, 0.8142], ["N", 0.5257, 0.0347, 0.9622], ["N", 0.4984, 0.9929, 0.6439], ["O", 0.7259, 0.7947, 0.8651], ["O", 0.8137, 0.1473, 0.9637], ["Nb", 0.6056, 0.6864, 0.7447], ["O", 0.0153, 0.6306, 0.9151], ["O", 0.6611, 0.3492, 0.9664], ["O", 0.7063, 0.0567, 0.8094], ["O", 0.1154, 0.3762, 0.7973], ["O", 0.3614, 0.6879, 0.9599], ["O", 0.1457, 0.8509, 0.6426], ["O", 0.9015, 0.5484, 0.7843], ["O", 0.583, 0.6548, 0.7022], ["O", 0.2879, 0.2243, 0.7961], ["O", 0.2259, 0.7365, 0.725], ["O", 0.3577, 0.1887, 0.9631], ["O", 0.6967, 0.4795, 0.6825], ["Nb", 0.888, 0.9038, 0.7736], ["Si", 0.0452, 0.0495, 0.9261], ["N", 0.8555, 0.326, 0.8286], ["O", 0.543, 0.1685, 0.8607], ["O", 0.3732, 0.031, 0.9112], ["N", 0.8324, 0.7157, 0.6451], ["Nb", 0.1838, 0.8297, 0.9216], ["Nb", 0.1383, 0.8512, 0.729], ["Nb", 0.1978, 0.2906, 0.8258], ["O", 0.7119, 0.3025, 0.9178], ["O", 0.8152, 0.2561, 0.7654], ["O", 0.5351, 0.2397, 0.748], ["N", 0.5329, 0.446, 0.8571], ["Nb", 0.6407, 0.1886, 0.8248], ["O", 0.9027, 0.9455, 0.6886], ["O", 0.3443, 0.6943, 0.6433], ["O", 0.4627, 0.8249, 0.6934], ["Si", 0.4226, 0.7118, 0.9256], ["O", 0.0155, 0.0252, 0.6423], ["O", 0.7382, 0.5764, 0.9095], ["N", 0.1399, 0.3398, 0.6505], ["N", 0.1902, 0.8327, 0.9607], ["O", 0.3926, 0.5501, 0.9153], ["O", 0.7915, 0.8389, 0.736]]}, "structure_after_r2scan": {"lattice_angstrom": [[9.228, 5.328, 0.0], [-9.228, 5.328, 0.0], [0.0, 0.0, 45.097]], "sites_fractional": [["Si", 0.9931, 0.5007, 0.6091], ["Si", 0.1643, 0.8355, 0.6069], ["Si", 0.0033, 0.0039, 0.6063], ["Si", 0.1613, 0.3359, 0.6122], ["Si", 0.3307, 0.6679, 0.607], ["Si", 0.3384, 0.1652, 0.6093], ["Si", 0.4969, 0.4972, 0.6064], ["Si", 0.6608, 0.8309, 0.6074], ["Si", 0.4988, 0.9965, 0.6055], ["Si", 0.6649, 0.3278, 0.607], ["Si", 0.8329, 0.6734, 0.6081], ["Si", 0.8332, 0.1645, 0.6077], ["C", 0.1631, 0.6664, 0.5945], ["C", 0.3324, 0.9994, 0.5932], ["C", 0.1717, 0.1725, 0.5957], ["C", 0.3293, 0.499, 0.5953], ["C", 0.4978, 0.8313, 0.5923], ["C", 0.4995, 0.3318, 0.5938], ["C", 0.6634, 0.6665, 0.5938], ["C", 0.8314, 0.9969, 0.594], ["C", 0.6673, 0.1641, 0.5928], ["C", 0.8281, 0.501, 0.5945], ["C", 0.9992, 0.8354, 0.5928], ["C", 0.9977, 0.3344, 0.5949], ["Si", 0.1657, 0.6663, 0.5522], ["Si", 0.3328, 1.0, 0.5516], ["Si", 0.1686, 0.1687, 0.5528], ["Si", 0.3316, 0.499, 0.5525], ["Si", 0.4998, 0.8329, 0.5511], ["Si", 0.4996, 0.3326, 0.5519], ["Si", 0.6664, 0.6668, 0.5518], ["Si", 0.8325, 0.999, 0.5519], ["Si", 0.6674, 0.1664, 0.5515], ["Si", 0.832, 0.5, 0.5523], ["Si", 0.9996, 0.8334, 0.5515], ["Si", 0.9998, 0.3337, 0.5527], ["C", 0.1667, 0.5, 0.538], ["C", 0.3333, 0.8333, 0.538], ["C", 0.1667, 1.0, 0.538], ["C", 0.3333, 0.3333, 0.538], ["C", 0.5, 0.6667, 0.538], ["C", 0.5, 0.1667, 0.538], ["C", 0.6667, 0.5, 0.538], ["C", 0.8333, 0.8333, 0.538], ["C", 0.6667, 1.0, 0.538], ["C", 0.8333, 0.3333, 0.538], ["C", 0.0, 0.6667, 0.538], ["C", 0.0, 0.1667, 0.538], ["Si", 0.1667, 0.5, 0.496], ["Si", 0.3333, 0.8333, 0.496], ["Si", 0.1667, 1.0, 0.496], ["Si", 0.3333, 0.3333, 0.496], ["Si", 0.5, 0.6667, 0.496], ["Si", 0.5, 0.1667, 0.496], ["Si", 0.6667, 0.5, 0.496], ["Si", 0.8333, 0.8333, 0.496], ["Si", 0.6667, 1.0, 0.496], ["Si", 0.8333, 0.3333, 0.496], ["Si", 0.0, 0.6667, 0.496], ["Si", 0.0, 0.1667, 0.496], ["C", 0.1667, 0.6667, 0.482], ["C", 0.3333, 0.0, 0.482], ["C", 0.1667, 0.1667, 0.482], ["C", 0.3333, 0.5, 0.482], ["C", 0.5, 0.8333, 0.482], ["C", 0.5, 0.3333, 0.482], ["C", 0.6667, 0.6667, 0.482], ["C", 0.8333, 0.0, 0.482], ["C", 0.6667, 0.1667, 0.482], ["C", 0.8333, 0.5, 0.482], ["C", 0.0, 0.8333, 0.482], ["C", 0.0, 0.3333, 0.482], ["Si", 0.1667, 0.6667, 0.4402], ["Si", 0.3333, 0.0, 0.4402], ["Si", 0.1667, 0.1667, 0.4402], ["Si", 0.3333, 0.5, 0.4402], ["Si", 0.5, 0.8333, 0.4402], ["Si", 0.5, 0.3333, 0.4402], ["Si", 0.6667, 0.6667, 0.4402], ["Si", 0.8333, 0.0, 0.4402], ["Si", 0.6667, 0.1667, 0.4402], ["Si", 0.8333, 0.5, 0.4402], ["Si", 0.0, 0.8333, 0.4402], ["Si", 0.0, 0.3333, 0.4402], ["C", 1.0, 0.5, 0.4263], ["C", 0.1667, 0.8333, 0.4263], ["C", 0.0, 0.0, 0.4263], ["C", 0.1667, 0.3333, 0.4263], ["C", 0.3333, 0.6667, 0.4263], ["C", 0.3333, 0.1667, 0.4263], ["C", 0.5, 0.5, 0.4263], ["C", 0.6667, 0.8333, 0.4263], ["C", 0.5, 1.0, 0.4263], ["C", 0.6667, 0.3333, 0.4263], ["C", 0.8333, 0.6667, 0.4263], ["C", 0.8333, 0.1667, 0.4263], ["Si", 1.0, 0.5, 0.3843], ["Si", 0.1667, 0.8333, 0.3843], ["Si", 0.0, 0.0, 0.3843], ["Si", 0.1667, 0.3333, 0.3843], ["Si", 0.3333, 0.6667, 0.3843], ["Si", 0.3333, 0.1667, 0.3843], ["Si", 0.5, 0.5, 0.3843], ["Si", 0.6667, 0.8333, 0.3843], ["Si", 0.5, 1.0, 0.3843], ["Si", 0.6667, 0.3333, 0.3843], ["Si", 0.8333, 0.6667, 0.3843], ["Si", 0.8333, 0.1667, 0.3843], ["C", 0.1667, 0.6667, 0.3704], ["C", 0.3333, 0.0, 0.3704], ["C", 0.1667, 0.1667, 0.3704], ["C", 0.3333, 0.5, 0.3704], ["C", 0.5, 0.8333, 0.3704], ["C", 0.5, 0.3333, 0.3704], ["C", 0.6667, 0.6667, 0.3704], ["C", 0.8333, 0.0, 0.3704], ["C", 0.6667, 0.1667, 0.3704], ["C", 0.8333, 0.5, 0.3704], ["C", 0.0, 0.8333, 0.3704], ["C", 0.0, 0.3333, 0.3704], ["H", 0.1667, 0.6667, 0.3466], ["H", 0.3333, 0.0, 0.3466], ["H", 0.1667, 0.1667, 0.3466], ["H", 0.3333, 0.5, 0.3466], ["H", 0.5, 0.8333, 0.3466], ["H", 0.5, 0.3333, 0.3466], ["H", 0.6667, 0.6667, 0.3466], ["H", 0.8333, 0.0, 0.3466], ["H", 0.6667, 0.1667, 0.3466], ["H", 0.8333, 0.5, 0.3466], ["H", 0.0, 0.8333, 0.3466], ["H", 0.0, 0.3333, 0.3466], ["Si", 0.9958, 0.4951, 0.9994], ["Si", 0.1698, 0.8322, 0.9979], ["Si", 0.9971, 0.001, 0.9971], ["Si", 0.1708, 0.3363, 0.0003], ["Si", 0.3402, 0.6704, 0.9974], ["Si", 0.3367, 0.1683, 0.9999], ["Si", 0.5001, 0.4979, 0.0017], ["Si", 0.6697, 0.8304, 0.0034], ["Si", 0.5037, 0.004, 0.9999], ["Si", 0.6675, 0.3371, 0.0027], ["Si", 0.8341, 0.6615, 0.9996], ["Si", 0.8304, 0.163, 0.0004], ["C", 0.1685, 0.6639, 0.0116], ["C", 0.3337, 0.9994, 0.0133], ["C", 0.1669, 0.1658, 0.0124], ["C", 0.3356, 0.5041, 0.014], ["C", 0.502, 0.8346, 0.0134], ["C", 0.499, 0.3325, 0.0156], ["C", 0.6683, 0.663, 0.0146], ["C", 0.835, 0.0001, 0.0147], ["C", 0.6691, 0.1692, 0.0147], ["C", 0.8359, 0.5003, 0.0155], ["C", 0.0013, 0.8343, 0.0114], ["C", 0.0002, 0.3306, 0.0128], ["Si", 0.1672, 0.6659, 0.0547], ["Si", 0.333, 0.9998, 0.0554], ["Si", 0.1663, 0.1657, 0.0551], ["Si", 0.3336, 0.5013, 0.0557], ["Si", 0.4994, 0.8332, 0.0556], ["Si", 0.4994, 0.3329, 0.0565], ["Si", 0.6671, 0.6653, 0.0562], ["Si", 0.8344, 0.0005, 0.0561], ["Si", 0.6672, 0.1669, 0.0561], ["Si", 0.8341, 0.5003, 0.0564], ["Si", 0.0005, 0.8339, 0.0546], ["Si", 0.9997, 0.3326, 0.0554], ["C", 0.1667, 0.5, 0.0697], ["C", 0.3333, 0.8333, 0.0697], ["C", 0.1667, 1.0, 0.0697], ["C", 0.3333, 0.3333, 0.0697], ["C", 0.5, 0.6667, 0.0697], ["C", 0.5, 0.1667, 0.0697], ["C", 0.6667, 0.5, 0.0697], ["C", 0.8333, 0.8333, 0.0697], ["C", 0.6667, 1.0, 0.0697], ["C", 0.8333, 0.3333, 0.0697], ["C", 0.0, 0.6667, 0.0697], ["C", 0.0, 0.1667, 0.0697], ["Si", 0.1667, 0.5, 0.1117], ["Si", 0.3333, 0.8333, 0.1117], ["Si", 0.1667, 1.0, 0.1117], ["Si", 0.3333, 0.3333, 0.1117], ["Si", 0.5, 0.6667, 0.1117], ["Si", 0.5, 0.1667, 0.1117], ["Si", 0.6667, 0.5, 0.1117], ["Si", 0.8333, 0.8333, 0.1117], ["Si", 0.6667, 1.0, 0.1117], ["Si", 0.8333, 0.3333, 0.1117], ["Si", 0.0, 0.6667, 0.1117], ["Si", 0.0, 0.1667, 0.1117], ["C", 0.1667, 0.6667, 0.1256], ["C", 0.3333, 0.0, 0.1256], ["C", 0.1667, 0.1667, 0.1256], ["C", 0.3333, 0.5, 0.1256], ["C", 0.5, 0.8333, 0.1256], ["C", 0.5, 0.3333, 0.1256], ["C", 0.6667, 0.6667, 0.1256], ["C", 0.8333, 0.0, 0.1256], ["C", 0.6667, 0.1667, 0.1256], ["C", 0.8333, 0.5, 0.1256], ["C", 0.0, 0.8333, 0.1256], ["C", 0.0, 0.3333, 0.1256], ["Si", 0.1667, 0.6667, 0.1675], ["Si", 0.3333, 0.0, 0.1675], ["Si", 0.1667, 0.1667, 0.1675], ["Si", 0.3333, 0.5, 0.1675], ["Si", 0.5, 0.8333, 0.1675], ["Si", 0.5, 0.3333, 0.1675], ["Si", 0.6667, 0.6667, 0.1675], ["Si", 0.8333, 0.0, 0.1675], ["Si", 0.6667, 0.1667, 0.1675], ["Si", 0.8333, 0.5, 0.1675], ["Si", 0.0, 0.8333, 0.1675], ["Si", 0.0, 0.3333, 0.1675], ["C", 1.0, 0.5, 0.1813], ["C", 0.1667, 0.8333, 0.1813], ["C", 0.0, 0.0, 0.1813], ["C", 0.1667, 0.3333, 0.1813], ["C", 0.3333, 0.6667, 0.1813], ["C", 0.3333, 0.1667, 0.1813], ["C", 0.5, 0.5, 0.1813], ["C", 0.6667, 0.8333, 0.1813], ["C", 0.5, 1.0, 0.1813], ["C", 0.6667, 0.3333, 0.1813], ["C", 0.8333, 0.6667, 0.1813], ["C", 0.8333, 0.1667, 0.1813], ["Si", 1.0, 0.5, 0.2233], ["Si", 0.1667, 0.8333, 0.2233], ["Si", 0.0, 0.0, 0.2233], ["Si", 0.1667, 0.3333, 0.2233], ["Si", 0.3333, 0.6667, 0.2233], ["Si", 0.3333, 0.1667, 0.2233], ["Si", 0.5, 0.5, 0.2233], ["Si", 0.6667, 0.8333, 0.2233], ["Si", 0.5, 1.0, 0.2233], ["Si", 0.6667, 0.3333, 0.2233], ["Si", 0.8333, 0.6667, 0.2233], ["Si", 0.8333, 0.1667, 0.2233], ["C", 0.1667, 0.6667, 0.2373], ["C", 0.3333, 0.0, 0.2373], ["C", 0.1667, 0.1667, 0.2373], ["C", 0.3333, 0.5, 0.2373], ["C", 0.5, 0.8333, 0.2373], ["C", 0.5, 0.3333, 0.2373], ["C", 0.6667, 0.6667, 0.2373], ["C", 0.8333, 0.0, 0.2373], ["C", 0.6667, 0.1667, 0.2373], ["C", 0.8333, 0.5, 0.2373], ["C", 0.0, 0.8333, 0.2373], ["C", 0.0, 0.3333, 0.2373], ["H", 0.1667, 0.6667, 0.261], ["H", 0.3333, 0.0, 0.261], ["H", 0.1667, 0.1667, 0.261], ["H", 0.3333, 0.5, 0.261], ["H", 0.5, 0.8333, 0.261], ["H", 0.5, 0.3333, 0.261], ["H", 0.6667, 0.6667, 0.261], ["H", 0.8333, 0.0, 0.261], ["H", 0.6667, 0.1667, 0.261], ["H", 0.8333, 0.5, 0.261], ["H", 0.0, 0.8333, 0.261], ["H", 0.0, 0.3333, 0.261], ["N", 0.0161, 0.123, 0.8342], ["O", 0.1479, 0.6227, 0.8424], ["Nb", 0.9278, 0.2019, 0.7942], ["Nb", 0.6833, 0.1551, 0.7245], ["O", 0.3188, 0.7325, 0.9002], ["Nb", 0.3146, 0.6348, 0.8561], ["O", 0.4862, 0.4865, 0.9654], ["O", 0.1748, 0.2156, 0.9169], ["N", 0.9906, 0.7001, 0.6993], ["O", 0.2699, 0.163, 0.8573], ["O", 0.9029, 0.0065, 0.9046], ["O", 0.5501, 0.1434, 0.6933], ["O", 0.9687, 0.0647, 0.7714], ["N", 0.9671, 0.5134, 0.6461], ["Si", 0.4864, 0.8336, 0.6577], ["O", 0.9633, 0.4726, 0.9637], ["O", 0.6272, 0.8184, 0.6448], ["N", 0.6179, 0.5024, 0.7608], ["O", 0.7862, 0.3726, 0.7254], ["O", 0.4677, 0.9979, 0.8044], ["Si", 0.3634, 0.6867, 0.7166], ["Nb", 0.3418, 0.3766, 0.9368], ["O", 0.4617, 0.3204, 0.9149], ["Nb", 0.5404, 0.8503, 0.7827], ["Nb", 0.7718, 0.9737, 0.9401], ["O", 0.3067, 0.531, 0.7001], ["N", 0.8399, 0.5421, 0.8499], ["O", 0.271, 0.447, 0.8502], ["Nb", 0.7072, 0.5825, 0.8704], ["N", 0.6795, 0.7972, 0.782], ["Nb", 0.5193, 0.1716, 0.9395], ["N", 0.9697, 0.0072, 0.9588], ["O", 0.5026, 0.4958, 0.6431], ["O", 0.5852, 0.8466, 0.9192], ["O", 0.6502, 0.2901, 0.6429], ["Nb", 0.9068, 0.5003, 0.6836], ["Nb", 0.9088, 0.9186, 0.8539], ["O", 0.0345, 0.4351, 0.6966], ["O", 0.684, 0.8255, 0.9672], ["O", 0.112, 0.9465, 0.9154], ["Si", 0.1606, 0.4004, 0.685], ["O", 0.1815, 0.9705, 0.7006], ["Nb", 0.8323, 0.4935, 0.9366], ["Nb", 0.7185, 0.4053, 0.7643], ["O", 0.8035, 0.1223, 0.7012], ["N", 0.4457, 0.7024, 0.7506], ["Nb", 0.022, 0.8565, 0.6717], ["O", 0.0152, 0.8524, 0.8667], ["Nb", 0.6574, 0.6036, 0.6687], ["O", 0.1015, 0.2403, 0.7015], ["O", 0.3121, 0.9678, 0.7547], ["O", 0.5992, 0.9932, 0.7506], ["Nb", 0.9497, 0.5085, 0.8251], ["Nb", 0.4177, 0.119, 0.7809], ["Nb", 0.4436, 0.2289, 0.8762], ["O", 0.4359, 0.7385, 0.8264], ["Si", 0.514, 0.1459, 0.6586], ["N", 0.6144, 0.2827, 0.801], ["Nb", 0.956, 0.1225, 0.6737], ["O", 0.1932, 0.3525, 0.9643], ["O", 0.8304, 0.6365, 0.9639], ["O", 0.0377, 0.8146, 0.7627], ["O", 0.3738, 0.1572, 0.6454], ["O", 0.8397, 0.1474, 0.6437], ["O", 0.902, 0.836, 0.8154], ["N", 0.5166, 0.032, 0.9626], ["N", 0.5003, 0.9895, 0.644], ["O", 0.7145, 0.7664, 0.8623], ["O", 0.8081, 0.1344, 0.9634], ["Nb", 0.6164, 0.6641, 0.7448], ["O", 0.0119, 0.6322, 0.9153], ["O", 0.6618, 0.3499, 0.9668], ["O", 0.724, 0.0353, 0.8088], ["O", 0.1317, 0.3385, 0.7965], ["O", 0.3652, 0.6863, 0.9601], ["O", 0.1491, 0.8473, 0.6429], ["O", 0.8982, 0.5306, 0.7858], ["O", 0.5937, 0.6607, 0.7023], ["O", 0.293, 0.1813, 0.7971], ["O", 0.2278, 0.7083, 0.7252], ["O", 0.355, 0.1862, 0.9633], ["O", 0.6996, 0.4744, 0.6846], ["Nb", 0.9012, 0.8719, 0.775], ["Si", 0.0537, 0.0517, 0.9253], ["N", 0.8737, 0.3019, 0.8267], ["O", 0.5656, 0.1553, 0.8608], ["O", 0.3977, 0.0547, 0.9077], ["N", 0.8346, 0.7093, 0.6461], ["Nb", 0.1802, 0.8173, 0.9208], ["Nb", 0.1502, 0.8314, 0.729], ["Nb", 0.2052, 0.2561, 0.8265], ["O", 0.7173, 0.3053, 0.9184], ["O", 0.8336, 0.2357, 0.7639], ["O", 0.5446, 0.2173, 0.7484], ["N", 0.5341, 0.4173, 0.8596], ["Nb", 0.6567, 0.1664, 0.825], ["O", 0.9144, 0.9411, 0.69], ["O", 0.3456, 0.6921, 0.6433], ["O", 0.4658, 0.8183, 0.6933], ["Si", 0.4227, 0.7105, 0.9257], ["O", 0.0171, 0.0169, 0.6427], ["O", 0.732, 0.5701, 0.9101], ["N", 0.1404, 0.3312, 0.6501], ["N", 0.1878, 0.8266, 0.9599], ["O", 0.3933, 0.5509, 0.9138], ["O", 0.8137, 0.7882, 0.7372]]}, "definitions": "The barrier for holes is the channel's valence edge less the insulator's, and that for electrons is the insulator's conduction edge less the channel's. By our own rule, the glass's valence edge passes over one filled level for every 20 anions, which in oxides usually puts it 0.2 to 0.7 eV under the highest, and with nitrogen can put it further. Its conduction edge passes over up to as many empty levels that are spread over fewer than ten atoms.", "run_times": ["r²SCAN and HSE06 on the channel's crystal (8 atoms): 8 s on 16 vCPUs (Intel Xeon).", "melt, quench and vibrations of the glass with PET-MAD, 6 runs (108 atoms): 2,073 to 2,268 s each on 4 vCPUs (AMD EPYC).", "r²SCAN relaxation of the glass in the DFT code, 6 runs (108 atoms): 486 to 886 s each on 16 vCPUs (AMD EPYC, Intel Xeon).", "levels of the glass in the DFT code, once with HSE06 and twice with dielectric-dependent PBE0, 6 runs (108 atoms): 306 to 888 s each on 16 vCPUs (AMD EPYC, Intel Xeon).", "melt and quench of the insulator on the channel with PET-MAD, 10 runs (274 atoms): 1,132 to 3,051 s each on 16 vCPUs (AMD EPYC).", "r²SCAN relaxation of the stack in the DFT code, 10 runs (370 atoms): 213 to 653 s each on 16 vCPUs (AMD EPYC, Intel Xeon)."]}